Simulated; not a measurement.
{"series": "Quadrupole couplings: perfect cells of amorphous InGaZnO₄", "what_changes": "the cell, or the atom", "about": "These values are gathered from the members' own records, and the series may have further members that aren't given here. A pair of members is compared in the methods that have both. The methods disagree on it if two put it in opposite orders, each by more than any stated margin, and it's otherwise too close to tell if one is within that margin. Signs are counted likewise. A percentage is null where the mean size is within the margin. Agreement between methods doesn't show that they're right.", "quantities": [{"quantity": "the mean size of ¹¹⁵In's C_Q over a cell's atoms, in MHz", "methods_and_checks": ["Plane-wave PAW DFT in VASP 6.6.1, with the potentials In_d, Ga_d_GW, Zn, O and H, at 450 eV, in a periodic amorphous cell of about 72 metal atoms, made self-consistent at the one k-point (¼, ¼, ¼). Each run begins with a rough one in PBEsol, which in a charged cell gives a BRMIX warning, as it starts from neutral atoms. Every run is a single point at a structure that r²SCAN relaxed in our DFT code, in a cell that a learned potential had quenched. r²SCAN and LAK are meta-GGAs, and HSE06 is a screened hybrid. A quadrupole coupling, as NMR sees it, is C_Q = eQV_zz/h, where V_zz is the largest principal value in size of the electric field gradient at the nucleus, with the atoms at rest and no spin. η is that tensor's asymmetry, from 0 to 1, and near 1 the sign of C_Q means little. Q is 2.85783 for ²H, −25.58 for ¹⁷O, 772 for ¹¹⁵In, 107 for ⁷¹Ga and 122 for ⁶⁷Zn, in mb (Pyykkö, Mol. Phys. 116, 1328, 2018), the last good to 8%. The cores are frozen, so their polarisation is left out. Semicore r²SCAN frees the s and p shells under the metals' d shells, with their _sv_GW potentials at 520 eV. In, Ga and Zn count as bonded to O within 2.65, 2.35 and 2.5 Å, and to H within 2.45, 2.2 and 2.25, and H to O within 1.3. Against PySCF's r²SCAN with all electrons in 11 small molecules, the gradients at In, Ga and Zn were on average 10 to 12% too small with the usual potentials, and 2 to 4% with semicore ones, which free the next s and p shells. With either they were about 4% too small at O, and 3% too large at H. In four cells of amorphous InGaZnO₄, semicore potentials raised In's by 10%, Ga's by 9% and Zn's by 4%. No value here is corrected for that. In five defects' cells with the usual potentials, a cutoff of 600 eV or four k-points moved an element's in r²SCAN by under 1% on average. No larger cell was tried, and no second code has repeated a film. Against seven measured couplings of Zn, Ga and O in crystalline oxides and hydroxides, r²SCAN's median miss was 20%, which misses our bar of 15%, LAK's 20% and HSE06's 18%. r²SCAN's were 20 to 26% too small at three Ga, 43% at the one Zn, and up to 17% too large at three O. With semicore potentials, which we tried afterwards, its median miss was 18%. We found none at In or H, or in a film."], "members": [{"member": "cell 1", "r²SCAN": 214.0, "LAK": 212.0, "HSE06": 226.0, "semicore r²SCAN": 236.0}, {"member": "cell 2", "r²SCAN": 189.0, "LAK": 186.0, "HSE06": 200.0, "semicore r²SCAN": 209.0}, {"member": "cell 3", "r²SCAN": 202.0, "LAK": 200.0, "HSE06": 213.0, "semicore r²SCAN": 219.0}, {"member": "cell 4", "r²SCAN": 186.0, "LAK": 184.0, "HSE06": 197.0, "semicore r²SCAN": 204.0}, {"member": "cell 5", "r²SCAN": 184.0, "LAK": 183.0, "HSE06": 194.0, "semicore r²SCAN": 201.0}, {"member": "cell 6", "r²SCAN": 191.0, "LAK": 189.0, "HSE06": 201.0, "semicore r²SCAN": 208.0}, {"member": "cell 7", "r²SCAN": 202.0, "LAK": 200.0, "HSE06": 213.0, "semicore r²SCAN": 222.0}, {"member": "cell 8", "r²SCAN": 228.0, "LAK": 226.0, "HSE06": 241.0, "semicore r²SCAN": 246.0}], "agreement": {"margin": 2.0, "all methods": {"on_each_member's_sign": {"agree": 8, "disagree": 0}, "on_each_pair's_order": {"agree": 24, "disagree": 0, "too_close_to_tell": 4}}, "LAK against r²SCAN": {"on_each_member's_sign": {"agree": 8, "disagree": 0}, "on_each_pair's_order": {"agree": 24, "disagree": 0, "too_close_to_tell": 4}, "mean_difference": -2.0, "mean_absolute_difference_as_percent_of_the_mean_size": 1.0, "mean_absolute_difference_in_changes_between_members_as_percent_of_their_mean_size": 2.8}, "HSE06 against r²SCAN": {"on_each_member's_sign": {"agree": 8, "disagree": 0}, "on_each_pair's_order": {"agree": 25, "disagree": 0, "too_close_to_tell": 3}, "mean_difference": 11.1, "mean_absolute_difference_as_percent_of_the_mean_size": 5.6, "mean_absolute_difference_in_changes_between_members_as_percent_of_their_mean_size": 6.2}, "semicore r²SCAN against r²SCAN": {"on_each_member's_sign": {"agree": 8, "disagree": 0}, "on_each_pair's_order": {"agree": 25, "disagree": 0, "too_close_to_tell": 3}, "mean_difference": 18.6, "mean_absolute_difference_as_percent_of_the_mean_size": 9.3, "mean_absolute_difference_in_changes_between_members_as_percent_of_their_mean_size": 11.8}}}, {"quantity": "the mean size of ⁷¹Ga's C_Q over a cell's atoms, in MHz", "methods_and_checks": ["Plane-wave PAW DFT in VASP 6.6.1, with the potentials In_d, Ga_d_GW, Zn, O and H, at 450 eV, in a periodic amorphous cell of about 72 metal atoms, made self-consistent at the one k-point (¼, ¼, ¼). Each run begins with a rough one in PBEsol, which in a charged cell gives a BRMIX warning, as it starts from neutral atoms. Every run is a single point at a structure that r²SCAN relaxed in our DFT code, in a cell that a learned potential had quenched. r²SCAN and LAK are meta-GGAs, and HSE06 is a screened hybrid. A quadrupole coupling, as NMR sees it, is C_Q = eQV_zz/h, where V_zz is the largest principal value in size of the electric field gradient at the nucleus, with the atoms at rest and no spin. η is that tensor's asymmetry, from 0 to 1, and near 1 the sign of C_Q means little. Q is 2.85783 for ²H, −25.58 for ¹⁷O, 772 for ¹¹⁵In, 107 for ⁷¹Ga and 122 for ⁶⁷Zn, in mb (Pyykkö, Mol. Phys. 116, 1328, 2018), the last good to 8%. The cores are frozen, so their polarisation is left out. Semicore r²SCAN frees the s and p shells under the metals' d shells, with their _sv_GW potentials at 520 eV. In, Ga and Zn count as bonded to O within 2.65, 2.35 and 2.5 Å, and to H within 2.45, 2.2 and 2.25, and H to O within 1.3. Against PySCF's r²SCAN with all electrons in 11 small molecules, the gradients at In, Ga and Zn were on average 10 to 12% too small with the usual potentials, and 2 to 4% with semicore ones, which free the next s and p shells. With either they were about 4% too small at O, and 3% too large at H. In four cells of amorphous InGaZnO₄, semicore potentials raised In's by 10%, Ga's by 9% and Zn's by 4%. No value here is corrected for that. In five defects' cells with the usual potentials, a cutoff of 600 eV or four k-points moved an element's in r²SCAN by under 1% on average. No larger cell was tried, and no second code has repeated a film. Against seven measured couplings of Zn, Ga and O in crystalline oxides and hydroxides, r²SCAN's median miss was 20%, which misses our bar of 15%, LAK's 20% and HSE06's 18%. r²SCAN's were 20 to 26% too small at three Ga, 43% at the one Zn, and up to 17% too large at three O. With semicore potentials, which we tried afterwards, its median miss was 18%. We found none at In or H, or in a film."], "members": [{"member": "cell 1", "r²SCAN": 15.7, "LAK": 15.8, "HSE06": 16.3, "semicore r²SCAN": 17.1}, {"member": "cell 2", "r²SCAN": 17.9, "LAK": 18.0, "HSE06": 18.6, "semicore r²SCAN": 19.5}, {"member": "cell 3", "r²SCAN": 16.3, "LAK": 16.4, "HSE06": 17.1, "semicore r²SCAN": 17.8}, {"member": "cell 4", "r²SCAN": 16.1, "LAK": 16.1, "HSE06": 16.7, "semicore r²SCAN": 17.4}, {"member": "cell 5", "r²SCAN": 16.6, "LAK": 16.7, "HSE06": 17.3, "semicore r²SCAN": 18.2}, {"member": "cell 6", "r²SCAN": 15.0, "LAK": 15.0, "HSE06": 15.5, "semicore r²SCAN": 16.3}, {"member": "cell 7", "r²SCAN": 14.4, "LAK": 14.4, "HSE06": 15.0, "semicore r²SCAN": 15.7}, {"member": "cell 8", "r²SCAN": 17.0, "LAK": 17.1, "HSE06": 17.7, "semicore r²SCAN": 18.5}], "agreement": {"margin": 0.2, "all methods": {"on_each_member's_sign": {"agree": 8, "disagree": 0}, "on_each_pair's_order": {"agree": 26, "disagree": 0, "too_close_to_tell": 2}}, "LAK against r²SCAN": {"on_each_member's_sign": {"agree": 8, "disagree": 0}, "on_each_pair's_order": {"agree": 27, "disagree": 0, "too_close_to_tell": 1}, "mean_difference": 0.0625, "mean_absolute_difference_as_percent_of_the_mean_size": 0.4, "mean_absolute_difference_in_changes_between_members_as_percent_of_their_mean_size": 4.0}, "HSE06 against r²SCAN": {"on_each_member's_sign": {"agree": 8, "disagree": 0}, "on_each_pair's_order": {"agree": 26, "disagree": 0, "too_close_to_tell": 2}, "mean_difference": 0.65, "mean_absolute_difference_as_percent_of_the_mean_size": 4.0, "mean_absolute_difference_in_changes_between_members_as_percent_of_their_mean_size": 8.0}, "semicore r²SCAN against r²SCAN": {"on_each_member's_sign": {"agree": 8, "disagree": 0}, "on_each_pair's_order": {"agree": 27, "disagree": 0, "too_close_to_tell": 1}, "mean_difference": 1.44, "mean_absolute_difference_as_percent_of_the_mean_size": 8.9, "mean_absolute_difference_in_changes_between_members_as_percent_of_their_mean_size": 11.5}}}, {"quantity": "the mean size of ⁶⁷Zn's C_Q over a cell's atoms, in MHz", "methods_and_checks": ["Plane-wave PAW DFT in VASP 6.6.1, with the potentials In_d, Ga_d_GW, Zn, O and H, at 450 eV, in a periodic amorphous cell of about 72 metal atoms, made self-consistent at the one k-point (¼, ¼, ¼). Each run begins with a rough one in PBEsol, which in a charged cell gives a BRMIX warning, as it starts from neutral atoms. Every run is a single point at a structure that r²SCAN relaxed in our DFT code, in a cell that a learned potential had quenched. r²SCAN and LAK are meta-GGAs, and HSE06 is a screened hybrid. A quadrupole coupling, as NMR sees it, is C_Q = eQV_zz/h, where V_zz is the largest principal value in size of the electric field gradient at the nucleus, with the atoms at rest and no spin. η is that tensor's asymmetry, from 0 to 1, and near 1 the sign of C_Q means little. Q is 2.85783 for ²H, −25.58 for ¹⁷O, 772 for ¹¹⁵In, 107 for ⁷¹Ga and 122 for ⁶⁷Zn, in mb (Pyykkö, Mol. Phys. 116, 1328, 2018), the last good to 8%. The cores are frozen, so their polarisation is left out. Semicore r²SCAN frees the s and p shells under the metals' d shells, with their _sv_GW potentials at 520 eV. In, Ga and Zn count as bonded to O within 2.65, 2.35 and 2.5 Å, and to H within 2.45, 2.2 and 2.25, and H to O within 1.3. Against PySCF's r²SCAN with all electrons in 11 small molecules, the gradients at In, Ga and Zn were on average 10 to 12% too small with the usual potentials, and 2 to 4% with semicore ones, which free the next s and p shells. With either they were about 4% too small at O, and 3% too large at H. In four cells of amorphous InGaZnO₄, semicore potentials raised In's by 10%, Ga's by 9% and Zn's by 4%. No value here is corrected for that. In five defects' cells with the usual potentials, a cutoff of 600 eV or four k-points moved an element's in r²SCAN by under 1% on average. No larger cell was tried, and no second code has repeated a film. Against seven measured couplings of Zn, Ga and O in crystalline oxides and hydroxides, r²SCAN's median miss was 20%, which misses our bar of 15%, LAK's 20% and HSE06's 18%. r²SCAN's were 20 to 26% too small at three Ga, 43% at the one Zn, and up to 17% too large at three O. With semicore potentials, which we tried afterwards, its median miss was 18%. We found none at In or H, or in a film."], "members": [{"member": "cell 1", "r²SCAN": 22.4, "LAK": 22.7, "HSE06": 23.0, "semicore r²SCAN": 23.1}, {"member": "cell 2", "r²SCAN": 23.5, "LAK": 23.9, "HSE06": 24.2, "semicore r²SCAN": 24.4}, {"member": "cell 3", "r²SCAN": 21.9, "LAK": 22.4, "HSE06": 22.5, "semicore r²SCAN": 22.4}, {"member": "cell 4", "r²SCAN": 23.5, "LAK": 23.8, "HSE06": 24.3, "semicore r²SCAN": 24.3}, {"member": "cell 5", "r²SCAN": 19.5, "LAK": 19.8, "HSE06": 19.9, "semicore r²SCAN": 20.2}, {"member": "cell 6", "r²SCAN": 21.3, "LAK": 21.7, "HSE06": 21.8, "semicore r²SCAN": 22.2}, {"member": "cell 7", "r²SCAN": 21.1, "LAK": 21.5, "HSE06": 21.7, "semicore r²SCAN": 21.8}, {"member": "cell 8", "r²SCAN": 24.1, "LAK": 24.5, "HSE06": 24.6, "semicore r²SCAN": 25.0}], "agreement": {"margin": 0.2, "all methods": {"on_each_member's_sign": {"agree": 8, "disagree": 0}, "on_each_pair's_order": {"agree": 25, "disagree": 0, "too_close_to_tell": 3}}, "LAK against r²SCAN": {"on_each_member's_sign": {"agree": 8, "disagree": 0}, "on_each_pair's_order": {"agree": 26, "disagree": 0, "too_close_to_tell": 2}, "mean_difference": 0.375, "mean_absolute_difference_as_percent_of_the_mean_size": 1.7, "mean_absolute_difference_in_changes_between_members_as_percent_of_their_mean_size": 4.3}, "HSE06 against r²SCAN": {"on_each_member's_sign": {"agree": 8, "disagree": 0}, "on_each_pair's_order": {"agree": 26, "disagree": 0, "too_close_to_tell": 2}, "mean_difference": 0.587, "mean_absolute_difference_as_percent_of_the_mean_size": 2.7, "mean_absolute_difference_in_changes_between_members_as_percent_of_their_mean_size": 8.0}, "semicore r²SCAN against r²SCAN": {"on_each_member's_sign": {"agree": 8, "disagree": 0}, "on_each_pair's_order": {"agree": 25, "disagree": 0, "too_close_to_tell": 3}, "mean_difference": 0.762, "mean_absolute_difference_as_percent_of_the_mean_size": 3.4, "mean_absolute_difference_in_changes_between_members_as_percent_of_their_mean_size": 8.8}}}, {"quantity": "the mean size of ¹⁷O's C_Q over a cell's atoms, in MHz", "methods_and_checks": ["Plane-wave PAW DFT in VASP 6.6.1, with the potentials In_d, Ga_d_GW, Zn, O and H, at 450 eV, in a periodic amorphous cell of about 72 metal atoms, made self-consistent at the one k-point (¼, ¼, ¼). Each run begins with a rough one in PBEsol, which in a charged cell gives a BRMIX warning, as it starts from neutral atoms. Every run is a single point at a structure that r²SCAN relaxed in our DFT code, in a cell that a learned potential had quenched. r²SCAN and LAK are meta-GGAs, and HSE06 is a screened hybrid. A quadrupole coupling, as NMR sees it, is C_Q = eQV_zz/h, where V_zz is the largest principal value in size of the electric field gradient at the nucleus, with the atoms at rest and no spin. η is that tensor's asymmetry, from 0 to 1, and near 1 the sign of C_Q means little. Q is 2.85783 for ²H, −25.58 for ¹⁷O, 772 for ¹¹⁵In, 107 for ⁷¹Ga and 122 for ⁶⁷Zn, in mb (Pyykkö, Mol. Phys. 116, 1328, 2018), the last good to 8%. The cores are frozen, so their polarisation is left out. Semicore r²SCAN frees the s and p shells under the metals' d shells, with their _sv_GW potentials at 520 eV. In, Ga and Zn count as bonded to O within 2.65, 2.35 and 2.5 Å, and to H within 2.45, 2.2 and 2.25, and H to O within 1.3. Against PySCF's r²SCAN with all electrons in 11 small molecules, the gradients at In, Ga and Zn were on average 10 to 12% too small with the usual potentials, and 2 to 4% with semicore ones, which free the next s and p shells. With either they were about 4% too small at O, and 3% too large at H. In four cells of amorphous InGaZnO₄, semicore potentials raised In's by 10%, Ga's by 9% and Zn's by 4%. No value here is corrected for that. In five defects' cells with the usual potentials, a cutoff of 600 eV or four k-points moved an element's in r²SCAN by under 1% on average. No larger cell was tried, and no second code has repeated a film. Against seven measured couplings of Zn, Ga and O in crystalline oxides and hydroxides, r²SCAN's median miss was 20%, which misses our bar of 15%, LAK's 20% and HSE06's 18%. r²SCAN's were 20 to 26% too small at three Ga, 43% at the one Zn, and up to 17% too large at three O. With semicore potentials, which we tried afterwards, its median miss was 18%. We found none at In or H, or in a film."], "members": [{"member": "cell 1", "r²SCAN": 3.85, "LAK": 3.61, "HSE06": 4.02, "semicore r²SCAN": 3.86}, {"member": "cell 2", "r²SCAN": 3.68, "LAK": 3.44, "HSE06": 3.82, "semicore r²SCAN": 3.68}, {"member": "cell 3", "r²SCAN": 3.8, "LAK": 3.55, "HSE06": 3.96, "semicore r²SCAN": 3.8}, {"member": "cell 4", "r²SCAN": 3.66, "LAK": 3.41, "HSE06": 3.82, "semicore r²SCAN": 3.66}, {"member": "cell 5", "r²SCAN": 3.53, "LAK": 3.32, "HSE06": 3.69, "semicore r²SCAN": 3.54}, {"member": "cell 6", "r²SCAN": 3.27, "LAK": 3.08, "HSE06": 3.41, "semicore r²SCAN": 3.27}, {"member": "cell 7", "r²SCAN": 3.52, "LAK": 3.3, "HSE06": 3.68, "semicore r²SCAN": 3.53}, {"member": "cell 8", "r²SCAN": 3.61, "LAK": 3.38, "HSE06": 3.77, "semicore r²SCAN": 3.62}], "agreement": {"margin": 0.02, "all methods": {"on_each_member's_sign": {"agree": 8, "disagree": 0}, "on_each_pair's_order": {"agree": 26, "disagree": 0, "too_close_to_tell": 2}}, "LAK against r²SCAN": {"on_each_member's_sign": {"agree": 8, "disagree": 0}, "on_each_pair's_order": {"agree": 26, "disagree": 0, "too_close_to_tell": 2}, "mean_difference": -0.229, "mean_absolute_difference_as_percent_of_the_mean_size": 6.3, "mean_absolute_difference_in_changes_between_members_as_percent_of_their_mean_size": 11.6}, "HSE06 against r²SCAN": {"on_each_member's_sign": {"agree": 8, "disagree": 0}, "on_each_pair's_order": {"agree": 26, "disagree": 0, "too_close_to_tell": 2}, "mean_difference": 0.156, "mean_absolute_difference_as_percent_of_the_mean_size": 4.3, "mean_absolute_difference_in_changes_between_members_as_percent_of_their_mean_size": 5.2}, "semicore r²SCAN against r²SCAN": {"on_each_member's_sign": {"agree": 8, "disagree": 0}, "on_each_pair's_order": {"agree": 26, "disagree": 0, "too_close_to_tell": 2}, "mean_difference": 0.005, "mean_absolute_difference_as_percent_of_the_mean_size": 0.1, "mean_absolute_difference_in_changes_between_members_as_percent_of_their_mean_size": 2.7}}}]}